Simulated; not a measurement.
{"formula": "SrO", "space_group": "Fm-3m", "property": "the elastic constants, and the bulk, shear and Young's moduli, in a hybrid", "method": {"name": "small strains in a hybrid, starting from the crystal as relaxed in r²SCAN0", "program": "dft", "run_in": "r²SCAN0", "as_run": ["The DFT code strained the relaxed crystal in r²SCAN0. Its stresses are corrected for a coarse k-mesh by runs of r²SCAN."], "in_general": "The crystal is strained slightly along each independent direction, in the hybrid that relaxed it and its own magnetic order. Each cell's atoms are relaxed on a coarse k-mesh, and r²SCAN's change of stress on a fine one corrects for that, except in a magnetic or correlated insulator, or where a strain nearly closes r²SCAN's gap. The moduli are Hill's means at 0 K. The DFT code relaxes the crystal and each strained cell's atoms, and gives the stresses. Our own scripts combine them and fit the constants."}, "notes": ["The DFT code strained the relaxed crystal in r²SCAN0. Its stresses are corrected for a coarse k-mesh by runs of r²SCAN."], "structure": {"cell": {"a": 5.137}, "sites": [["Sr", "4a", 0, 0, 0], ["O", "4b", 0.5, 0.5, 0.5]], "relaxed_in": "r²SCAN0", "starting_structure": "a measured one from the Crystallography Open Database"}, "values": {"bulk_modulus_in_GPa": 98, "shear_modulus_in_GPa": 62, "Young's_modulus_in_GPa": 154}, "notes_on_the_results": {"notes": ["Elastic constants in GPa (atoms relaxed under strains of about 1%): C₁₁ = 191, C₁₂ = 52.0, C₄₄ = 57.6.", "A polycrystal, by Hill's mean: bulk modulus 98.5 GPa, shear modulus 62.2 GPa, Young's modulus 154 GPa, Poisson's ratio 0.24.", "Held at the hybrid's lattice and not its own, and with its atoms relaxed, r²SCAN gives a bulk modulus of 99.4 GPa and a shear modulus of 61.6 GPa."]}, "run_times": {"this_calculation": ["r²SCAN relaxation in a fixed cell for the elastic constants, 3 runs (2 atoms, 8×8×8 k-mesh, 1 step): 1 to 2 s each on 4 vCPUs (AMD EPYC), summing to 5 s.", "r²SCAN0 relaxation in a fixed cell for the elastic constants, 2 runs (2 atoms, 5×5×5 k-mesh, 1 step): 4 to 22 s each on 16 vCPUs (AMD EPYC).", "r²SCAN single point for the elastic constants, 4 runs (2 atoms): from 1 s (5×5×5 k-mesh) to 1 s (8×8×8 k-mesh) on 4 vCPUs (AMD EPYC), summing to 4 s.", "Together these used 7.5 vCPU-minutes."]}}